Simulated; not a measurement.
{"formula": "RhCuGa2", "space_group": "Cmme", "property": "surface energy and work function", "of": {"face": "(0 0 1)", "termination": "half a plane of Ga, with Rh at 0.94 Å beneath it as cut"}, "method": {"name": "r²SCAN on a slab", "program": "dft", "known_error": "In our r²SCAN tests, work functions were 0.2 eV too low on average and up to 0.7 (37 faces of 16 crystals), and five elements' mean surface energies within 21% of measurement; compounds' are untested."}, "notes": ["The surface stress is rough: in our test on one face of a metal, it went from 0.8 to 1.9 N/m with the mesh and the thickness.", "The cut leaves half of one plane on each side, and a face that ends in a whole plane can have very different values.", "The cut breaks 28.8 Ga–Ga (2.55 to 2.94 Å), 28.8 Rh–Ga (2.59 to 2.63 Å) and 9.6 Cu–Ga (2.58 Å) bonds per nm², for the two new faces together.", "The slab is bare and stoichiometric. A learned potential (PET-OMat) chose its cut and starting positions, from which r²SCAN relaxed it. A reconstruction may have been missed, and no other thickness was tried."], "structure": {"cell": {"a": 5.092, "b": 8.175, "c": 5.157}, "sites": [["Rh", "4g", 0, 0.25, 0.3174], ["Cu", "4a", 0.25, 0, 0], ["Ga", "4b", 0.25, 0, 0.5], ["Ga", "4g", 0, 0.25, 0.8266]], "relaxed_in": "r²SCAN", "starting_structure": "a calculated one, made by putting other elements into a structure from the Materials Project or the Crystallography Open Database and relaxing it with the learned potential PET-OMat", "slab": {"atoms": 48, "thickness_A": 15.5, "surface_cell": {"a": 5.09, "b": 8.18, "gamma": 90.0}}}, "values": {"surface_energy_J_per_m2": 1.71, "work_function_eV": 4.58, "tensile_surface_stress_averaged_over_directions_N_per_m": 1.6, "outer_atoms_move_out_from_slab_middle_A": {"Ga": -0.24}}, "ground_state": {"method": "r²SCAN", "program": "dft", "energy_above_hull_meV_per_atom": 0, "magnetic_order": "none"}, "notes_on_the_results": {"notes": ["Another cut of this face gives 1.6 J/m², as the mean of its two sides.", "Another cut of this face gives 1.54 J/m²."]}, "run_times": {"this_property": ["The learned potential PET-OMat, first guess at the structure, which DFT may not use (8 atoms): 8 s on 4 vCPUs (Intel Xeon).", "The learned potential PET-OMat, screening and relaxations of candidate slabs, 3 runs (at most 112 atoms): from 17 s (1 face) to 2.4 min (13 faces) on 16 vCPUs, summing to 3.2 min.", "r²SCAN relaxation in a fixed cell, 5 runs (cell with vacuum): from 29 s to 72 s (both of those: 24 atoms, 56 k-points, 5 steps) on 16 vCPUs, summing to 4.3 min.", "r²SCAN single point, 9 runs: from 8 s (8 atoms, 1,872 k-points) to 2.9 min (48 atoms, 77 k-points, cell with vacuum) on 16 vCPUs, summing to 6.2 min.", "Together these used 3.7 vCPU-hours.", "These runs were for 5 cuts of its faces together."]}}